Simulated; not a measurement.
{"what": "The passage of one Xe atom from the gas through graphene with a six-atom hole (one ring) whose 6 rim atoms each carry one H.", "series": ["Gases through graphene with a six-atom hole (one ring) whose 6 rim atoms each carry one H (the gas changes)", "Xe through openings in graphene (the opening changes)", "Xe through sheets with a six-atom hole (one ring) whose 6 rim atoms each carry one H (the sheet changes)"], "method": "Plane-wave PAW DFT in VASP 6.6.1, with Gaussian smearing of 0.05 eV, and a correction of the energy for the cell's dipole. Structures, and every value that names no other method, are from r²SCAN+rVV10 on a shifted 2×2 k-mesh, at its own lattice constant. Structures, paths and vibrations are on quicker settings (450 eV, coarser grids and softer datasets), and the values under energies are single points at 500 eV. At each minimum and top the next lower total moment was tried too. So was the next higher, if the free guest and the empty sheet have that much, if moments were opposed, or if the gap for turning a spin was under 1.2 eV. Where a low-lying state had two or more unpaired electrons on separate atoms, one start with those opposed was tried as well. The values of HSE06+D3(BJ), rev-vdW-DF2, RPBE+D3(0) are single points at those structures, from r²SCAN+rVV10's lowest spin state and any of another total within 0.4 eV, and not their own minima or saddles. D3 is added by the library dftd3, with no three-body term. Each value under energies includes the change that r²SCAN+rVV10 gave on a shifted 4×4 k-mesh. The periodic cell is neutral, with one guest, and the sheet free-standing, with no substrate or field. Spin is collinear, with no spin–orbit coupling. Energies are static, with no zero-point or thermal terms, except where they say so.", "search": "The learned potential PET-MAD-S 1.6 proposed the structures. It relaxed the gas from 36 random places and turns within the sheet, each at a fixed height and within 3.0 Å of the defect's middle, and from ten above it. From 4 of the lowest of those in which the gas and the sheet stayed whole, it pulled the gas out to both sides, which gave 4 whole ways through. r²SCAN+rVV10 followed the lowest from end to end, by our own optimiser: each image was relaxed across the path, with a spring to its proposed place, and the saddles of any highest humps were then converged with no spring. A saddle's order was tested only in the gas's own vibrations. Minima were relaxed in r²SCAN+rVV10 with every atom free and the cell fixed. No way was tried on which the gas comes out in pieces or changes atoms with the sheet, and reactions weren't searched for, so a lower route or minimum may exist.", "lab_check": "This kind missed four of its five marks against measurements, in r²SCAN+rVV10, one of them only for want of two rates. The barriers out of bilayer silica's cage for Ar, Kr and Xe are 1% under, 11% over and 22% over those that we infer from release temperatures on Ru (Zhong et al., Adv. Funct. Mater. 29, 1806583), so their rise from Ar to Xe is 57% too steep. Ten wells on graphene are 19% deeper in all than values scaled from graphite's, and neon's twice as deep. Three wells' heights are within 4%. Of twelve measured limits on rates through perfect sheets, ten are met, and for two we have no rate. We found no measured barrier for a known vacancy, boundary or hole, so those are unchecked.", "known_errors": "The search can miss a lower path or minimum. Eight random cases were searched again, harder and from another seed: seven gave the same within 2 meV, and one a top 16% higher. In cells 1.8 times as large, three cases on graphene and h-BN had tops and wells within 7%. The other functionals are at the main one's lattice constant, so part of their spread is strain. In graphene and h-BN, RPBE gains about 0.8 eV for each Å by which the sheet's bonds lengthen in all, which can be most of a low barrier, and rev-vdW-DF2 a third of that. On the chalcogenides that turns the relaxations' noise into up to 0.01 eV, or all of helium's well. ", "definitions": "Energies count from the free, relaxed gas and the empty sheet, unless they say otherwise. The path runs from above the sheet to below it. A height is that of the gas's centre of mass over the sheet's middle plane, as that lies about the opening. A well is a minimum in which the gas is whole, and none of its atoms lies within 1.2 times their covalent radii's sum of one of the sheet's. A minimum that fails that test counts as bonded, but for a noble gas's. The energy that is simply called the well's is that of the lowest before the path's first hump, or where the faces are alike, of any deeper one after its last, whose mirror image would come first. One within the opening is any between the first and last humps, and can lie outside the sheet. The contacts are the shortest, and the tightest for the atoms' covalent radii, and needn't be whole shells. An element's widening is the mean move, away from the gas and within the sheet's plane, of its atom that is nearest to the gas and any up to 0.3 Å further.", "empty_sheet": {"cell": "C66H6", "lattice_constant_A": 2.456, "faces_are_alike": true, "widest_straight_channel_radius_to_the_nuclei_A": 1.81, "buckling_A": 0.01, "cell_moment_muB": 0, "about": "It was relaxed from the lowest form that an earlier search, in our DFT code, had found from starts near the plain cut. One whose atoms have hopped to other sites could be lower.", "largest_move_as_the_opening_relaxed_A": 0.12}, "free_gas": {"moment_muB": 0}, "energies": {"top_over_the_free_gas_eV": {"r²SCAN+rVV10": 4.2, "HSE06+D3(BJ)": 4.23, "rev-vdW-DF2": 3.88, "RPBE+D3(0)": 3.82}, "well_over_the_free_gas_eV": {"r²SCAN+rVV10": -0.208, "HSE06+D3(BJ)": -0.235, "rev-vdW-DF2": -0.179, "RPBE+D3(0)": -0.182}, "top_over_the_well_eV": {"r²SCAN+rVV10": 4.4, "HSE06+D3(BJ)": 4.46, "rev-vdW-DF2": 4.06, "RPBE+D3(0)": 4.0}}, "agreement": {"top_over_the_free_gas": "The 4 functionals span 0.41 eV (10% of r²SCAN+rVV10's value), and agree on the sign.", "well_over_the_free_gas": "The 4 functionals span 0.056 eV (27% of r²SCAN+rVV10's value), and agree on the sign."}, "the_gas's_vibrations_per_cm": {"about": "Harmonic, with the sheet held still, and negative where imaginary. Those under about 100 are within the noise.", "at_the_top": [150, 159], "along_the_path": -81}, "what_zero_point_energy_would_add_to_the_top_eV": 0.019, "rates": {"about": "Passages a second through one opening, from the gas at 1 bar, by harmonic transition-state theory with no tunnelling: the prefactor times exp(−top/kT). The prefactor has the ideal gas's free energy, and its vibrations and zero-point energy, free and at the top, with the sheet held still and soft or imaginary modes taken as at least 50 cm⁻¹. It counts one saddle, however many alike there are, and assumes that the opening is empty, so it's rough, by a factor of ten or more. A method whose rate would exceed that at which the gas arrives at the channel is left out.", "at_25_C": {"the_gas's_entropy_J_per_mol_K": 170, "log10_of_arrivals_per_s": 8.1, "log10_of_the_prefactor_per_s": 5.3, "log10_of_the_rate_per_s": {"r²SCAN+rVV10": -65.7, "HSE06+D3(BJ)": -66.3, "rev-vdW-DF2": -60.3, "RPBE+D3(0)": -59.3}, "spread_in_decades": 6.9}, "at_400_C": {"the_gas's_entropy_J_per_mol_K": 187, "log10_of_arrivals_per_s": 8.0, "log10_of_the_prefactor_per_s": 5.4, "log10_of_the_rate_per_s": {"r²SCAN+rVV10": -26.0, "HSE06+D3(BJ)": -26.2, "rev-vdW-DF2": -23.6, "RPBE+D3(0)": -23.2}, "spread_in_decades": 3.1}}, "well_before_the_top": {"height_A": 2.83, "from_the_axis_A": 0.1, "closest_contacts_A": ["Xe to H 3.38", "Xe to H 3.38", "Xe to H 3.38", "Xe to H 3.38", "Xe to H 3.38", "Xe to H 3.39"], "bader_charge_e": 0.02, "largest_move_of_a_sheet_atom_A": 0.11, "cell_moment_muB": 0}, "top_of_the_path": {"height_A": 0.0, "from_the_axis_A": 0.0, "closest_contacts_A": ["Xe to H 2.33", "Xe to H 2.33", "Xe to H 2.33", "Xe to H 2.33", "Xe to H 2.50", "Xe to H 2.50"], "bader_charge_e": 0.09, "widening_A": {"H": 0.22}, "largest_move_of_a_sheet_atom_A": 1.51, "cell_moment_muB": 0, "energy_of_deforming_the_sheet_alone_eV": 2.03}, "path": {"about": "In r²SCAN+rVV10 on the quicker settings and the coarser mesh, with the smearing's entropy. Here energies count from the first image, in which the gas is already near the sheet, at about -0.20 eV from the free gas. The images include the saddles that were climbed. The others are only roughly relaxed, on springs, and can lie a few per cent over those. Of two humps that mirror each other only one was climbed.", "images_height_A": [3.0, 2.54, 2.1, 1.6, 1.07, 0.61, 0.0, -0.61, -1.08, -1.58, -2.11, -2.53, -2.98], "images_eV": [0.0, 0.02, 0.21, 0.78, 1.89, 3.35, 4.37, 3.33, 1.87, 0.8, 0.21, 0.02, 0.0], "saddles": [{"height_A": 0.0, "eV": 4.37}]}, "structures": {"about": "Cartesian positions in Å, from r²SCAN+rVV10, of the guest and then of 24 of the sheet's atoms about its way.", "cell": [[14.737, 0.0, 0.0], [-7.368, 12.762, 0.0], [0.0, 0.0, 14.0]], "empty": ["C -1.22 3.56 0.00", "C 0.00 2.89 0.00", "C 2.47 -2.83 0.00", "C 2.50 -1.45 0.00", "C 2.50 1.45 0.00", "C 3.69 0.72 0.00", "C 1.22 3.56 0.00", "C 2.47 2.83 0.00", "C 3.69 -0.72 0.00", "C -3.69 0.72 0.00", "C -2.47 -2.83 0.00", "C -1.22 -3.56 0.00", "C -3.69 -0.72 0.00", "C -2.50 -1.45 0.00", "C -2.50 1.45 0.00", "C -2.47 2.83 0.00", "C 0.00 -2.89 0.00", "C 1.22 -3.56 0.00", "H -1.57 -0.91 0.00", "H -1.57 0.91 0.00", "H 0.00 1.81 0.00", "H 1.57 0.91 0.00", "H 1.57 -0.91 0.00", "H 0.00 -1.81 0.00"], "well_before_the_top": ["Xe -0.02 -0.10 2.81", "C -1.22 3.56 0.02", "C 0.00 2.89 0.03", "C 2.47 -2.83 -0.04", "C 2.50 -1.45 -0.04", "C 2.50 1.45 0.00", "C 3.69 0.72 0.00", "C 1.22 3.56 0.03", "C 2.47 2.83 0.02", "C 3.69 -0.72 -0.02", "C -3.69 0.72 -0.01", "C -2.47 -2.83 -0.04", "C -1.22 -3.56 -0.05", "C -3.69 -0.72 -0.02", "C -2.51 -1.45 -0.05", "C -2.50 1.45 0.00", "C -2.47 2.83 0.01", "C 0.00 -2.89 -0.07", "C 1.22 -3.56 -0.04", "H -1.57 -0.91 -0.08", "H -1.57 0.91 -0.01", "H 0.00 1.81 0.03", "H 1.57 0.91 0.00", "H 1.57 -0.91 -0.07", "H 0.00 -1.81 -0.10"], "top_of_the_path": ["Xe 0.00 0.00 0.00", "C -1.21 3.61 0.61", "C 0.05 2.99 0.65", "C 2.48 -2.87 -0.76", "C 2.59 -1.50 -1.05", "C 2.57 1.54 -0.65", "C 3.73 0.75 -0.61", "C 1.23 3.57 0.15", "C 2.48 2.85 -0.15", "C 3.73 -0.71 -0.76", "C -3.73 0.71 0.76", "C -2.48 -2.85 0.15", "C -1.23 -3.57 -0.15", "C -3.73 -0.75 0.61", "C -2.57 -1.54 0.65", "C -2.59 1.50 1.05", "C -2.48 2.87 0.76", "C -0.05 -2.99 -0.65", "C 1.21 -3.61 -0.61", "H -1.70 -1.14 1.12", "H -1.74 1.01 1.49", "H 0.14 2.04 1.12", "H 1.70 1.14 -1.12", "H 1.74 -1.00 -1.49", "H -0.14 -2.04 -1.12"]}, "run_times": ["r²SCAN+rVV10 relaxations of the perfect sheet's unit in VASP, at eight lattice constants (2 atoms): 292 s on 8 vCPUs (AMD EPYC).", "r²SCAN+rVV10 relaxation in VASP, with any trials of other spin states, 5 runs (72 to 73 atoms): 612 to 3,517 s each on 16 vCPUs (AMD EPYC, Intel Xeon).", "a search for resting places and paths, by the learned potential PET-MAD-S 1.6 (73 atoms): 598 s on 8 vCPUs (AMD EPYC).", "r²SCAN+rVV10 relaxation of one image across its path, in VASP, 14 runs (73 atoms): 217 to 868 s each on 16 vCPUs (AMD EPYC, Intel Xeon).", "r²SCAN+rVV10 search for a saddle in VASP, with the guest's vibrations and any trials of other spin states there (73 atoms): 955 s on 16 vCPUs (AMD EPYC).", "single points in VASP, with any trials of other spin states, by r²SCAN+rVV10, rev-vdW-DF2, RPBE+D3(0), 3 runs (72 to 73 atoms): 2,180 to 3,717 s each on 16 vCPUs (AMD EPYC).", "single points in VASP, with any trials of other spin states, by r²SCAN+rVV10, HSE06+D3(BJ), 3 runs (72 to 73 atoms): 1,112 to 1,452 s each on 32 vCPUs (AMD EPYC, Intel Xeon).", "single points in VASP, with any trials of other spin states, by r²SCAN+rVV10 (72 atoms): 490 s on 16 vCPUs (AMD EPYC).", "single points in VASP, with any trials of other spin states, by r²SCAN+rVV10, rev-vdW-DF2, RPBE+D3(0) (1 atoms): 174 s on 8 vCPUs (AMD EPYC).", "single points in VASP, with any trials of other spin states, by r²SCAN+rVV10, HSE06+D3(BJ) (1 atoms): 135 s on 8 vCPUs (AMD EPYC).", "single points in VASP, with any trials of other spin states, by r²SCAN+rVV10 (1 atoms): 55 s on 8 vCPUs (AMD EPYC)."]}